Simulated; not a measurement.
{"formula": "Sr3BiO6", "space_group": "R-3", "property": "magnetic moments under pressure", "method": {"name": "r²SCAN, from cells of slightly less and more volume with the shape and atoms relaxed, at 0 K", "program": "dft", "known_error": "In our tests of r²SCAN on three strongly magnetic metals, the net moment's fall with pressure was within 12% of the measured one in two of them, but three times too small in YFe₂, and in 29 crystals whose d ln m/d ln V was 1 or more, another meta-GGA found no magnetic order in half, and typically differed by a factor of two in the rest."}, "notes": ["The values leave out spin–orbit coupling.", "The remaining notes are on the crystal's structure and ground state.", "r²SCAN can give a metal moments that are too large, or that the real one lacks, and can choose the wrong order."], "caution": "Some of these results are doubtful; see the notes after them.", "values": {"log_moment_slope_with_log_volume": 0.16, "hydrostatic_bulk_modulus_GPa": 80.1}, "structure": {"cell": {"a": 6.211, "c": 14.778}, "sites": [["Sr", "3a", 0, 0, 0], ["Sr", "6c", 0, 0, 0.2706], ["Bi", "3b", 0, 0, 0.5], ["O", "18f", 0.0408, 0.2891, 0.5846]], "relaxed_in": "r²SCAN", "starting_structure": "a calculated one from the Alexandria database"}, "ground_state": {"method": "r²SCAN", "program": "dft", "energy_above_hull_meV_per_atom": 111, "magnetic_order": "ferromagnetic", "kind_of_order_is_decided_in_this_method": false}, "notes_on_the_results": {"notes": ["With 2% less and more volume (steps of 0.02 in ln V), and the shape and atoms relaxed, in the same magnetic order, the pressure changes by +1.66 and −1.54 GPa, which is a bulk modulus of 80.1 GPa. Each 1% of volume changes a by 0.25% and c by 0.50%.", "The integral of the spin density's size, which is 0.11 μB per atom, changes by −0.32% when squeezed and by +0.31% when stretched, so d ln m/d ln V is 0.16. The net moment doesn't change.", "Its elastic constants didn't settle whether the structure is mechanically stable, and these results are for it with its symmetry kept.", "The remaining notes are on the crystal's structure and ground state.", "Another structure of this formula, one from Alexandria in space group R-3 too but with its atoms arranged differently, lies 19 meV per atom below the crystal.", "The crystal's carriers and moments are those of holes in its anions' p bands. A functional without exact exchange spreads such holes too far, and so can a hybrid on the same symmetric structure. A real crystal would probably trap them, on single anions or in bonds between two, and not be a magnetic metal."]}, "run_times": {"this_property": ["r²SCAN relaxation in a fixed cell, 5 runs (10 atoms, 8×8×8 k-mesh, spin-polarised): from 15 s (1 step) to 30 s (4 steps) on 16 vCPUs (Intel Xeon), summing to 2.1 min."]}}